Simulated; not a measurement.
{"formula": "CdGa2Te4", "space_group": "I-4", "property": "relaxed structure and formation energy", "method": {"name": "r²SCAN+rVV10", "program": "dft", "known_error": "On compounds with a large volume per atom in our tests, it missed measured formation enthalpies by 0.06 eV per atom and volumes by 1.7% on average. Its competing phases and elements may have used any of our builds. Put on one zero, their energies agreed within 0.13 meV per atom in nine of ten, but about one magnetic run in fifty ended in another state."}, "notes": ["A learned potential took the relaxation's first steps, and DFT finished it. No distortion of lower symmetry was looked for, except any that an order of spins or orbitals brings, so the crystal may be unstable against one.", "The values with spin–orbit coupling rest on a further run, with no atom moved. All the others leave it out.", "The hull is built from a list of measured and predicted phases of these elements, in the same method. Most of those were relaxed by a learned potential and then loosely by DFT, which in a few left the potential's cell as it was.", "A label such as Ga1 counts that element's sites, in the structure's order.", "The formation energy is relative to hcp Cd, α-Ga and trigonal Te.", "Our list of phases has no other structure of this formula, so none was compared.", "The gap in r²SCAN+rVV10 is typically 20 to 30% too narrow, by our tests.", "With spin–orbit coupling a gap in r²SCAN+rVV10 is usually too narrow, so it needn't be nearer the real one than the gap without."], "structure": {"cell": {"a": 6.166, "c": 11.767}, "sites": [["Cd", "2a", 0, 0, 0], ["Ga", "2b", 0, 0, 0.5], ["Ga", "2c", 0, 0.5, 0.25], ["Te", "8g", 0.2238, 0.2481, 0.6386]], "relaxed_in": "r²SCAN+rVV10", "before_relaxation": {"source": "a measured one from the Crystallography Open Database", "space_group": "I-4", "cell": {"a": 6.093, "c": 11.81}, "sites": [["Cd", "2a", 0, 0, 0], ["Ga", "2b", 0, 0, 0.5], ["Ga", "2c", 0, 0.5, 0.25], ["Te", "8g", 0.23, 0.24, 0.635]]}}, "values": {"formation_energy_eV_per_atom": -0.443, "energy_above_hull_meV_per_atom": 0, "cohesive_energy_eV_per_atom": 2.93, "band_gap_eV": 1.6, "gap_is_direct": false, "least_direct_gap_eV": 1.65, "density_g_per_cm3": 5.66, "volume_Å3_per_atom": 31.96, "magnetic_order": "none", "formation_energy_with_spin_orbit_eV_per_atom": -0.436, "band_gap_with_spin_orbit_eV": 1.33, "least_direct_gap_with_spin_orbit_eV": 1.37, "dimensions_of_bonding": 3, "is_polar": false, "nearest_neighbours_Å": {"Ga–Te": 2.63, "Cd–Te": 2.82}, "neighbours": {"Cd": "4 Te at 2.82 Å [CdTe₄ tetrahedron]", "Ga1": "4 Te at 2.63 Å [GaTe₄ tetrahedron, angles 103 to 113°]", "Ga2": "4 Te at 2.64 Å [GaTe₄ tetrahedron, angles 104 to 120°]", "Te": "2 Ga at 2.63 and 2.64 Å and 1 Cd at 2.82 Å"}, "lowest_mixture_of_other_formulas": [{"formula": "Cd2Ga2Te5", "space_group": "P2_1", "share_of_atoms": 0.514, "formation_energy_eV_per_atom": -0.452, "structure_is_by_analogy": true}, {"formula": "CdGa6Te10", "space_group": "C2", "share_of_atoms": 0.486, "formation_energy_eV_per_atom": -0.402, "structure_is_from": "the Materials Project"}], "energy_above_that_mixture_meV_per_atom": -16}, "measured": ["Measured at an unlisted temperature: a = 6.093 Å and c = 11.810 Å (Hahn et al., Zeitschrift für anorganische und allgemeine Chemie 279, 241, 1955; COD 1537375). The relaxed volume is 2.0% larger. In the measured cell, the relaxed fractional coordinates put every atom within 0.08 Å of its measured place.", "Measured: density 5.77 g/cm³ (defect chalcopyrite).", "Measured: volume 31.32 Å³/atom (diffraction)."], "notes_on_the_results": {"notes": ["Through its 4 Te, Cd shares corners with 8 Ga. Through its 4 Te, each Ga shares corners with 4 Cd and 4 Ga (Ga–Te–Ga 108°).", "The relaxed crystal is itself among the listed phases, one from the Materials Project, and the Materials Project or the COD lists a sample in its space group.", "No moments survive from a start with parallel spins.", "The band gap is indirect, from Γ to the zone-boundary point k = (0, 0, 1). The least direct gap lies at Γ. Here k is in the reciprocal axes of the conventional cell."]}, "run_times": {"relaxation_and_ground_state": ["r²SCAN+rVV10 single point, 3 runs (7 atoms): from 10 s (36 k-points, spin-polarised) to 25 s (200 k-points) on 4 vCPUs, summing to 51 s.", "r²SCAN+rVV10 relaxation (7 atoms, 36 k-points, 5 steps): 9 s on 4 vCPUs (Intel Xeon 6975P-C).", "r²SCAN+rVV10 single point with band energies, 2 runs (7 atoms, 4×4×4 k-mesh): 17 s (bands at 62 k-points) and 18 s (bands at 28 k-points) on 4 vCPUs.", "r²SCAN+rVV10+SOC single point with band energies, 2 runs (7 atoms, 32 k-points): 19 s (with a search for the band edges over many further k-points) and 37 s (bands at 8 k-points) on 4 vCPUs.", "Together these used 10 vCPU-minutes."]}}